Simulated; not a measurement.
{"formula": "HfCoCuSn", "space_group": "F-43m", "property": "Mössbauer parameters", "of": {"nucleus": "119Sn"}, "method": {"name": "r²SCAN", "program": "dft", "known_error": "In our tests its isomer shifts missed 27 measured ones by 0.12 mm/s on average, and its splittings were typically a quarter off, and too large for tin(II)."}, "notes": ["The parameters are for atoms at rest. Velocities are for the γ ray of 23.87 keV. The splitting has the sign of eQVzz, for the excited level's tabulated quadrupole moment Q of −132 mb (Stone, IAEA, INDC(NDS)-0833, 2021).", "The hyperfine field rests on the calculated magnetic order, leaves out its orbital and dipolar parts, and isn't given as a value. At Sb in Pd₂MnSb it was 15% too large (Phys. Rev. C 13, OSTI 7362589).", "The isomer shift is against CaSnO₃ or SnO₂, from the density at the nucleus by a straight line that is fitted to the measured shifts of 27 sites. How well it ranks similar crystals hasn't been tested.", "Spin–orbit coupling is left out, which can move the gradients at and beside Hf and Sn. In our tests it moved some heavy elements' by next to nothing, and Bi's in Bi₂Se₃ by over half.", "The gradients are those of the magnetic state, whose order, uneven filling of the orbitals or slight distortion can give a site a gradient or an asymmetry that the structure's symmetry forbids.", "The remaining notes are on the crystal's structure and ground state.", "r²SCAN puts the magnetic metals Cr, Fe and Co too low in energy beside many of their compounds, so one that has been made can seem unstable, most of all where that element is among its competing phases.", "r²SCAN can choose the wrong magnetic order, or give one to a crystal that really has none."], "caution": "The crystal's structure or ground state is in some doubt; see the notes after the results.", "values": {"sites": {"Sn": {"isomer_shift_mm_per_s": 1.16, "quadrupole_splitting_mm_per_s": -0.06, "Vzz_1e21_V_per_m2": 0.7, "asymmetry": 0, "Vzz_axis": "along ⟨111⟩ (along its bonds to Co and Cu)", "contact_hyperfine_field_T": null}}}, "structure": {"cell": {"a": 6.27}, "sites": [["Hf", "4a", 0, 0, 0], ["Co", "4c", 0.25, 0.25, 0.25], ["Cu", "4d", 0.75, 0.75, 0.75], ["Sn", "4b", 0.5, 0.5, 0.5]], "relaxed_in": "r²SCAN", "starting_structure": "a calculated one from the Open Quantum Materials Database"}, "ground_state": {"method": "r²SCAN", "program": "dft", "energy_above_hull_meV_per_atom": 110, "magnetic_order": "antiferromagnetic"}, "notes_on_the_results": {"notes": ["At Sn the calculation gives a contact hyperfine field of size 3.3 T.", "By Löwdin's projections, Sn's valence shell holds 1.27 s and 3.29 p electrons, of which the p orbital along the axis of Vzz holds 1.09 electrons, and the two across it 1.10 each on average. These counts move charge from anions to cations, so they compare only between sites with like neighbours, and to about 0.03 electron. In our tests an imbalance of under 0.2 electron followed the gradient poorly. In a few test crystals an s electron was worth about +3.6 mm/s of shift, and a p electron −0.4.", "The structure's symmetry would allow no gradient at Sn, but the magnetic order, or a distortion too slight to be shown, breaks that symmetry.", "The remaining notes are on the crystal's structure and ground state.", "In its magnetic order, a distortion strains the crystal by up to 0.2% and shifts atoms by up to 0.01 Å, which is averaged out in the structure that is given.", "Calculated moments can open a gap as narrow as this crystal's in one that is really a metal, as r²SCAN's do in TaSe₂, though a real gap may also be wider."]}, "run_times": {"this_property": ["r²SCAN single point with electric field gradients (8 atoms, 338 k-points, spin-polarised): 70 s on 4 vCPUs (AMD EPYC).", "r²SCAN single point (8 atoms, 338 k-points, spin-polarised): 56 s on 4 vCPUs (AMD EPYC).", "Together these used 8.4 vCPU-minutes."]}}